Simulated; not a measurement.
{"film": "amorphous In–Ga–Zn oxide (In:Ga:Zn = 1:1:2)", "defect": "an added O₂ molecule", "series": "O₂ molecules in amorphous In–Ga–Zn oxide (In:Ga:Zn = 1:1:2), from site to site", "method": "Plane-wave PAW DFT in our DFT code, at the one k-point (¼, ¼, ¼) and at the film's own fixed lattice. r²SCAN found the structures, with the middle of a smooth cutoff at 330 eV in the searches and then at 540 eV. HSE06, DD-PBE0 and HISS are single points at those structures, at 510 eV. DD-PBE0 has 1/ε∞ = 0.28 of exact exchange, by the film's calculated ε∞, and HISS is a double range-separated hybrid. An even number of electrons was relaxed without spin, and then tested for a lower magnetic state in r²SCAN, but not in the hybrids. \"HSE06, relaxed\" is no single point, but has each structure converged again in HSE06. At each charge DFT relaxed starting structures about the site. Where a first round of those gave a form of the wanted sort, with an even number of electrons, a learned potential proposed more. The lowest form of that sort was taken, which needn't be the lowest in the cell. Where hops were searched, it then settled, step by step, into any lower minimum that it reaches with its charge kept, either over less than 0.2 eV or, if that minimum is no hop away, by a way no higher than its lowest hop. The film wasn't annealed about it. The two added O stay bonded: as a molecule at 0, a superoxide at −1 and a peroxide at −2. Unlike other even forms, the molecule was relaxed with spin, as a triplet, and has to keep at least 1.4 of its spin of 2 on its own atoms. Two separate added O may lie lower, and so may the charge −4, as two oxide ions. The first starts lay within about 3.5 Å of the chosen O, and were followed wherever they relaxed to. No dispersion correction was added, which would lower a molecule's energy in the film. Its turning and rattling are treated as harmonic vibrations, which is crude in a wide void. A formation energy has the Fermi level at the same method's conduction edge, counts O from ½O₂ at rest, and has Kumagai and Oba's correction for a charge's images. A level (q/q′) is the Fermi level at which those charges' lowest forms tie. Unless they say otherwise, levels are counted from the same method's conduction edge in the perfect cell, with its atoms at rest, so a positive one is in the band. The valence edge is that cell's highest filled level, and a level under it means that the holes would rather be in the band. Two charges' forms may lie at different places, and what is calculated from both then includes the energy of that move. The edges are from a 2×2×2 mesh through Γ. Electrons that spread over more than a quarter of the atoms are the band's, and give no value. Atoms' charges and spins, lengths and harmonic wavenumbers are r²SCAN's, the last with all but the defect's own atoms held. A free energy adds the ideal gases, those atoms' modes and an O₂'s spin states, less the chosen O's three modes for each O of the film that those atoms include or replace, and no other change in the film's vibrations or edges. To see whether the glass itself had relaxed, each of r²SCAN's forms was undone and relaxed, which can miss a gain. A form one hop away wasn't, and may include one. It's the end of a hop that was recorded, and others may end lower. In, Ga and Zn count as bonded to O, F or N within 2.65, 2.35 and 2.5 Å, and to Cl within 0.35 more. Two anions are bonded within 2.1 Å, or 2.3 with Cl. A metal's count of O leaves out an added O₂. Its bond to O is broken or made if it passes that length by 0.15 Å on both sides. Coordinates are in Å from the middle of the defect's anions, or from the O that has most of a lone hole, as are a form's distances to the chosen site and to other forms. The film's change leaves out any atom that is added or taken out, with its bonds.", "film's_making": "The film is modelled by 8 cubic, periodic and stoichiometric cells of 162 atoms, with no surface and no hydrogen of their own. A learned potential cooled each from a melt, at 30 K/ps from 1,900 to 700 K, at no pressure. Most compositions were cooled more slowly, but those like this one then tend to crystallise. r²SCAN relaxed the cells to zero pressure, though a cube keeps a shear stress of about 1 GPa, and aged them: it put a vacancy (neutral, and +2) or a proton at each O, or a hydride beside each metal atom, relaxed, undid that and relaxed again, and kept any form that was over 0.04 eV lower with no O–O or metal–metal bond. A wider search can still find lower ones. A sputtered or ALD film isn't made so, and its structure may differ.", "known_errors": "At 30 sites of ten such defects in three compositions, r²SCAN's search was repeated with up to twice the starts and other random shakes. Of their 55 forms, 51 kept their energy within 0.05 eV. The other four differed by 0.3 to 0.5 eV (20 to 35% of r²SCAN's mean gap), two each way, so a search can miss a lower form. In cells four times as large, relaxed again in r²SCAN at the lower cutoff and with no new search, 55 formation energies moved by 0.13 eV, and 39 levels by 0.12 (root mean squares; both about 9% of that gap). Those of charged added O, of two holes and of two trapped electrons moved by up to 0.5. At the same structures, 16 r²SCAN levels differed in VASP by 0.04 eV, and 47 formation energies by 0.08 (root mean squares; 3 and 6% of that gap). From each method's conduction edge, 27 two-electron levels of added O, and of N, F or Cl in an O's place, lay on average 0.60 eV higher in r²SCAN than in the RPA with G₀W₀'s edge, and 0.42 higher in HSE06 (20 and 14% of G₀W₀'s gap). DD-PBE0's and HISS's differed from the RPA's by 2 and 4% of it (root mean squares).", "lab_check": "No energy or level of this defect in an amorphous film was compared with a measurement, so those and their trends with composition are unchecked. We found no sound measured energy of a peroxide of In, Ga or Zn. In crystals, the enthalpies of making Li₂O₂, SrO₂ and BaO₂ from their metals' oxides and O₂ were compared with measured ones, at 298 K and with r²SCAN's harmonic modes. HSE06's were too high by 0.29 eV for each added O (a root mean square; 49% of their size), which misses our bar of 0.2 eV, DD-PBE0's by 49%, HISS's by 41% and r²SCAN's by 27%. HSE06's changes between metals were off by 17% of the measured changes, within our bar of 50%. HSE06's gap of amorphous InGaZnO₄ is 21% under measured ones, and DD-PBE0's and HISS's are 8 to 9% over.", "cell": {"atoms": "In18 Ga18 Zn36 O90", "side_Å": 12.81, "film's_density_g/cm³": 5.67}, "site": "cell 1, site 152, an O that was chosen beside its cell's widest void", "cell's_gap_eV": {"r²SCAN": 1.35, "HSE06": 2.51, "DD-PBE0": 3.5, "HISS": 3.42, "HSE06, relaxed": 2.56}, "calculated_static_permittivity_in_the_correction": 11.5, "charges": [{"charge": "0", "starting_structures": "28, of which 5 shared their charge with a band, or had another spin on the molecule", "it_is": "a triplet O₂ molecule", "bonds": ["O–O at 1.212 Å"], "its_anions": [{"atom": "O", "its_metals_(and_how_many_O_each_has)": "none", "Bader_charge_e": -0.1, "spin": 0.85}, {"atom": "O", "its_metals_(and_how_many_O_each_has)": "none", "Bader_charge_e": -0.04, "spin": 0.96}], "from_the_chosen_site_Å": 2.53, "film's_change": {"furthest_move": "O by 0.64 Å", "move_over_0.5_Å": "1 O", "bonds_made": "1 Zn–O"}, "atoms_within_3.5_Å_xyz": "O -0.36 0.47 -0.13; O 0.36 -0.47 0.13; O 0.03 -1.29 -2.39; Zn 1.08 2.44 0.57; O -1.48 -2.31 -0.32; O -0.46 -0.43 2.69; O 2.28 1.06 1.14; In -2.75 -1.14 0.80; Ga 3.14 -0.43 0.54; O 0.38 2.99 -1.16; Ga 1.50 -2.22 -1.83; Zn -1.32 1.36 2.68; O -2.80 0.77 1.56; Zn 0.51 1.97 -2.72; O 2.93 -1.42 -1.01; Ga -1.76 -1.99 -2.21; O -2.92 -0.59 -1.77; O 0.15 2.59 2.34", "its_own_atoms'_wavenumbers_cm⁻¹": [1528, 232, 167, 155, 141, 87], "formation_energy_eV": {"r²SCAN": 0.5, "HSE06": 0.94, "DD-PBE0": 0.92, "HISS": 0.87, "HSE06, relaxed": 0.93}, "to_add_for_a_free_energy_eV": {"against": "0.2 bar of O₂", "100 °C": 0.63, "250 °C": 0.86}}, {"charge": "−1", "starting_structures": "14, of which 2 shared their charge with a band, or had another spin on the molecule", "it_is": "a superoxide ion", "bonds": ["O–O at 1.320 Å"], "its_anions": [{"atom": "O", "its_metals_(and_how_many_O_each_has)": "Zn at 2.16 Å (4 O)", "Bader_charge_e": -0.36, "spin": 0.5}, {"atom": "O", "its_metals_(and_how_many_O_each_has)": "Ga at 2.13 Å (4 O)", "Bader_charge_e": -0.44, "spin": 0.43}], "from_the_chosen_site_Å": 2.69, "film's_change": {"furthest_move": "O by 1.21 Å", "move_over_0.5_Å": "2 O and 1 Zn", "bonds_broken": "1 In–O and 1 Zn–O", "bonds_made": "3 Zn–O"}, "its_own_atoms'_wavenumbers_cm⁻¹": [1195, 428, 261, 216, 201, 164], "highest_filled_Kohn–Sham_level,_where_it's_over_the_valence_edge_and_lies_at_the_defect,_from_the_conduction_edge_eV": {"r²SCAN": -0.61, "HSE06": -1.83, "DD-PBE0": -2.84, "HISS": -2.86, "HSE06, relaxed": -1.69}, "formation_energy_eV": {"r²SCAN": 0.16, "HSE06": 0.3, "DD-PBE0": -0.14, "HISS": -0.16, "HSE06, relaxed": 0.24}, "of_which_the_images'_correction_in_r²SCAN_eV": 0.1, "to_add_for_a_free_energy_eV": {"against": "0.2 bar of O₂", "100 °C": 0.7}}, {"charge": "−2", "starting_structures": "49", "it_is": "a peroxide ion", "bonds": ["O–O at 1.481 Å"], "its_anions": [{"atom": "O", "its_metals_(and_how_many_O_each_has)": "Ga at 2.13 Å (5 O), In at 2.26 Å (5 O)", "Bader_charge_e": -0.7}, {"atom": "O", "its_metals_(and_how_many_O_each_has)": "Zn at 2.07 Å (3 O), In at 2.19 Å (5 O), Zn at 2.24 Å (4 O)", "Bader_charge_e": -0.73}], "from_the_chosen_site_Å": 3.69, "film's_change": {"furthest_move": "O by 2.37 Å", "move_over_0.5_Å": "5 O, 3 Zn, 1 Ga and 1 In", "bonds_broken": "2 In–O and 4 Zn–O", "bonds_made": "3 In–O, 1 Ga–O and 3 Zn–O"}, "atoms_within_3.5_Å_xyz": "O 0.28 0.33 0.60; O -0.28 -0.33 -0.60; Zn -0.13 1.04 -2.15; Ga -0.53 2.28 0.85; In -2.46 -0.20 -0.64; In 2.29 -0.63 0.98; Zn 0.08 -2.53 -0.83; O -2.27 1.33 0.93; O -0.61 2.63 -1.12; O 1.65 -2.47 0.27; Zn -2.18 -0.02 2.34; O 3.17 1.07 -0.08; O -2.83 -1.42 1.14; O -2.19 -2.22 -1.38; O 2.21 0.89 2.46; O -2.03 0.54 -2.73; O 1.52 0.83 -3.03", "its_own_atoms'_wavenumbers_cm⁻¹": [875, 469, 382, 362, 266, 223], "formation_energy_eV": {"r²SCAN": -0.71, "HSE06": -0.74, "DD-PBE0": -1.63, "HISS": -1.78, "HSE06, relaxed": -0.83}, "of_which_the_images'_correction_in_r²SCAN_eV": 0.45, "to_add_for_a_free_energy_eV": {"against": "0.2 bar of O₂"}}], "between_the_charges'_forms_in_r²SCAN_Å": {"0 and −1": 0.5, "0 and −2": 5.5, "−1 and −2": 5.6}, "levels_from_the_conduction_edge_eV": {"(0/−2)": {"r²SCAN": -0.6, "HSE06": -0.84, "DD-PBE0": -1.27, "HISS": -1.33, "HSE06, relaxed": -0.88}, "(0/−1)": {"r²SCAN": -0.34, "HSE06": -0.65, "DD-PBE0": -1.06, "HISS": -1.03, "HSE06, relaxed": -0.69}, "(−1/−2)": {"r²SCAN": -0.87, "HSE06": -1.04, "DD-PBE0": -1.49, "HISS": -1.62, "HSE06, relaxed": -1.07}}, "correlation_energy_U,_the_second_electron's_level_less_the_first's_eV": {"r²SCAN": -0.53, "HSE06": -0.39, "DD-PBE0": -0.43, "HISS": -0.6, "HSE06, relaxed": -0.38}, "stablest_of_these_charges_at_the_conduction_edge,_before_any_hop": {"r²SCAN": "−2", "HSE06": "−2", "DD-PBE0": "−2", "HISS": "−2", "HSE06, relaxed": "−2"}, "those_methods_agree_on_it": true, "notes": ["At charge −2, the film doesn't go back once the defect is undone, but in r²SCAN stays 0.09 eV over where it began."], "note_on_the_runs": "A run of rough relaxations has up to four, with the time of all and the steps of the longest.", "run_times": ["rough r²SCAN relaxations of a search, in our DFT code, 7 runs (164 atoms): 451 to 4,337 s each on 8 vCPUs (AMD EPYC, Intel Xeon).", "rough r²SCAN relaxations of a search, in our DFT code, 32 runs (162 to 164 atoms): 129 to 2,077 s each on 4 vCPUs (AMD EPYC, Intel Xeon).", "relaxations with a learned potential, and not DFT, 2 runs (164 atoms): 6 to 9 s each on one shared H100.", "r²SCAN relaxation and single point, in our DFT code (164 atoms): 344 s on 16 vCPUs (AMD EPYC).", "single points in HSE06, DD-PBE0, HISS, with the search for lower states, in our DFT code, 3 runs (164 atoms): 48 to 137 s each on one H100.", "HSE06 relaxation and single point, in our DFT code, 3 runs (164 atoms): 23 to 71 s each on one H100.", "r²SCAN force constants by finite differences, in our DFT code, 4 runs (162 to 164 atoms): 293 to 2,232 s each on 8 vCPUs (Intel Xeon).", "r²SCAN relaxation and single point, in our DFT code, 4 runs (162 to 164 atoms): 209 to 594 s each on 8 vCPUs (AMD EPYC, Intel Xeon).", "the molecule O₂ in each method, in our DFT code (2 atoms): 54 s on one H200.", "rough r²SCAN relaxations of a search, in our DFT code (162 atoms): 8 s on one H200.", "r²SCAN relaxation and single point, in our DFT code (162 atoms): 14 s on one H200.", "single points in HSE06, DD-PBE0, HISS, with the search for lower states, in our DFT code (162 atoms): 40 s on one H200.", "HSE06 relaxation and single point, in our DFT code (162 atoms): 21 s on one H200.", "single points in r²SCAN, HSE06, DD-PBE0, HISS, with the search for lower states, in our DFT code (162 atoms): 114 s on one H200.", "single points in HSE06, with the search for lower states, in our DFT code (162 atoms): 39 s on one H200."]}